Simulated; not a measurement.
{"subject": "A step of wet etching: the B–F bond of [BF₃–F]⁻, attacked in water by OH⁻, with 3 further water molecules", "context": "The molecule can be a dissolved product of etching. The etchant is met in TMAH, KOH and ammonia baths. Clusters and etchants are crossed systematically, so this needn't be a workable etch, and one step's rate isn't a film's etch rate.", "cluster_smiles": "F[B-:1](F)(F)[F:2]", "etchant_smiles": "[OH-:3]", "numbered_atoms": "1 is the centre, 2 leaves it, and 3 or an atom like it attacks. Protons on N, O, S and halogens are free to move, so the names are of the starting forms.", "total_charge": -2, "method": {"search": "A learned potential (OrbMol-v2), with a correction for the solvent that we fitted to DFT, searched at random for the complexes, intermediates and saddles, with protons passing directly or by way of the other molecules. It kept only paths on which the named etchant breaks the named bond, though a water may bind the centre too, and which leave the cluster's other bonds whole. So an attack by another of the molecules, on another bond or on a capping group may be faster. Most of that search ran on a quicker network that we taught to copy the potential, which then refined the lowest. All structures are closed shells, so no path by way of radicals, or of the solid's own electrons and holes, was searched.", "structures_and_vibrations": "B3LYP-D4 in PySCF, in a C-PCM continuum of water with SMD's radii (but at least 2 Å for metals), then converged the lowest candidates, followed each saddle downhill to both its ends by relaxations in short steps, and gave the vibrations, by differences of its forces. Its basis is def2-SVP on H to F, and def2-TZVP on heavier atoms without the main groups' f functions, with diffuse functions on N, chalcogens and halogens. Every structure, vibration and energy here is from DFT or beyond. ", "energies": "Final energies are single points by PySCF, in the def2-TZVPD basis with density fitting, in SMD's continuum of water at 25 °C, with SMD18's radii for Br and I and at least 2 Å for each metal. Elements past Kr have def2's scalar-relativistic core potentials, and there is no other relativity, no spin–orbit coupling and no counterpoise correction. The second continuum is C-PCM, with 1.2 times the van der Waals radii (1.32 Å for H, and at least 2.4 Å for metals) and no surface tensions. The values in a vacuum are on the same structures. There most ions with two or more negative charges don't bind their last electrons, which only the basis holds in. CCSD(T) is a composite estimate of its basis limit in a vacuum, with ωB97M-V's solvation energy added: Hartree–Fock in quadruple zeta, MP2's correlation extrapolated from triple and quadruple zeta (both by PySCF), and Psi4's DLPNO-CCSD(T) less its local MP2 in triple zeta, with its normal cut-offs, but for a tight one on pairs and looser ones on triples. The bases are jun-cc-pV(n+d)Z for H, B to F and Al to Cl, cc-pwCVnZ for the d block, and aug-cc-pwCVnZ less its highest diffuse shell for the heavier p block, with core potentials from Cu on. The d block's outer cores and the heavier p block's d shells are correlated, and other cores are frozen. On 14 small reactions of ours, the local approximation was 0.014 eV (0.6% of their mean size) from canonical CCSD(T) on average, and at most 0.04 eV (3%), and bound every complex a little too weakly.", "charges_and_bond_orders": "Charges, Wiberg's bond orders (both in intrinsic atomic orbitals) and frontier levels are ωB97M-V's in SMD. Atoms are numbered by their lines in that point's own structure, and angles are in degrees.", "free_energies": "A free energy adds to each method's energy the zero-point and thermal terms of a rigid rotor and harmonic oscillator, with Grimme's free-rotor entropy for soft modes, at 1 mol/L. Each state is the lowest arrangement that was found for it, with no symmetry number or entropy of conformers, so values are for one bond. Changes of conformer and of hydrogen bonds, the moves of protons away from an intermediate's centre or within the reactants' and products' complexes, and a metal's uptake of water are all taken to be fast.", "barriers_and_rates": "The barrier is the largest rise in free energy along the path, from the separate reactants, their complex, or any intermediate that is reached before that rise's top. B3LYP-D4, with estimated thermal terms, judges which minima off the path are so reached. But where such a minimum seemed deep enough to raise the barrier, and its way in lay within about 30 kJ/mol of that top, ωB97M-V at 25 °C settles it for all methods. Every method's barrier is along the path that is lowest by ωB97M-V, which needn't be its own lowest. Rates are Eyring's, with no tunnelling or recrossing. The continuum is that of pure water at 25 °C at every temperature, which is a rough stand-in for a hot or concentrated bath, and its own entropy is counted in the energy. Bringing molecules together costs a gas's entropy here, so a barrier from the separate reactants probably grows too fast with temperature, by roughly 15 kJ/mol in 100 K, and these rates give no reliable activation energy."}, "known_errors": "These calculations missed their check against measurements, in every method. On 31 measured rates of molecules in water, ωB97M-V's barriers are 13 kJ/mol (17%) off on average, which is over a hundredfold in rate. It orders 49 of 53 clearly different pairs of molecules' rates rightly, but its differences are about as far off as the measured ones are large. Against 19 etch rates of Si, Ge and their compounds, each taken as one site's barrier, it's 27 kJ/mol (30%) off, and orders only 16 of 21 clear pairs rightly, so it doesn't predict selectivities. Its 22 activation energies are 30 kJ/mol (51%) too low on average. No molecule tested an oxidation, fluoride's attack on Si, or any bond of Si or Ge but Si–O, and nothing tested HfO₂, ZrO₂, a low-k film or any III–V compound but AlN. For four reactions of fluoroborates, ωB97M-V's barriers are 16 kJ/mol (17%) off on average. Water's own path also runs in such a bath, so a barrier above water's doesn't mean that this etchant slows the step. In our own tests, three new searches in place of the one, with an earlier and less thorough way of following them up, moved 102 barriers by 4 kJ/mol (6%) on average, 13 of them by over 10, and by at most 26. Converging and vibrating the structures again in a triple-zeta basis on every atom moved 21 smaller cases' barriers by 1.2 kJ/mol (1.4%) on average, and by at most 4. The forces leave out the grid's response. Adding it, on a finer grid, moved 34 structures' free energies by 0.3 kJ/mol on average (0.4% of a typical barrier), and by at most 3.", "separate_reactants": {"about": "The zero of every level is the cluster alone at 1 mol/L, and the etchant together with its waters at 1 mol/L, each in the continuum.", "cluster": {"centre": "B2", "centre's_charge": 1.15, "centre's_neighbours": [{"atoms": "B2–F5", "group": "F, which leaves", "length_ang": 1.411, "bond_order": 0.71, "charge": -0.54, "hydrogen_bonds_accepted": 0}, {"atoms": "B2–F1", "group": "F", "length_ang": 1.411, "bond_order": 0.71, "charge": -0.54, "hydrogen_bonds_accepted": 0, "angle_from_the_leaving_atom": 109}, {"atoms": "B2–F3", "group": "F", "length_ang": 1.411, "bond_order": 0.71, "charge": -0.54, "hydrogen_bonds_accepted": 0, "angle_from_the_leaving_atom": 109}, {"atoms": "B2–F4", "group": "F", "length_ang": 1.411, "bond_order": 0.71, "charge": -0.54, "hydrogen_bonds_accepted": 0, "angle_from_the_leaving_atom": 109}], "highest_filled_eV": -12.629, "lowest_empty_eV": 0.812}, "etchant_with_its_waters": {"molecules": "OH⁻ + 3 H₂O", "highest_filled_eV": -9.85}}, "mechanism": "direct: no adduct of the new group was found to lie on the path", "lowest_path_found": [{"point": "the reactants' complex", "molecules": "BF₄⁻ + OH⁻ + 3 H₂O", "free_energy_at_25_C_kJ_per_mol": {"ωB97M-V": 33.8, "PBE0-D3(BJ)": 35.9, "r²SCAN-D4": 31.1, "LC-ωPBE-D3(BJ)": 41.2, "CCSD(T)": 34.7, "ωB97M-V in C-PCM": 39.4}, "energy_without_thermal_terms_by_ωB97M-V_kJ_per_mol": -23.5, "centre": "B2", "centre's_charge": 1.13, "centre's_neighbours": [{"atoms": "B2–F5", "group": "F, which leaves", "length_ang": 1.414, "bond_order": 0.7, "charge": -0.51, "hydrogen_bonds_accepted": 1}, {"atoms": "B2–F1", "group": "F", "length_ang": 1.413, "bond_order": 0.7, "charge": -0.51, "hydrogen_bonds_accepted": 1, "angle_from_the_leaving_atom": 109}, {"atoms": "B2–F3", "group": "F", "length_ang": 1.413, "bond_order": 0.71, "charge": -0.51, "hydrogen_bonds_accepted": 1, "angle_from_the_leaving_atom": 109}, {"atoms": "B2–F4", "group": "F", "length_ang": 1.401, "bond_order": 0.73, "charge": -0.52, "hydrogen_bonds_accepted": 0, "angle_from_the_leaving_atom": 110}], "imaginary_modes_counted_as_real_per_cm": ["15i"]}, {"point": "saddle 1", "what": "Between the two ends of its descents, B2–O6 forms, B2–F5 breaks and H16 moves from O6 to O9.", "unstable_mode_per_cm": "368i", "that_mode_mostly_changes": ["B2–O6", "B2–F5"], "free_energy_at_25_C_kJ_per_mol": {"ωB97M-V": 189.2, "PBE0-D3(BJ)": 199.0, "r²SCAN-D4": 182.4, "LC-ωPBE-D3(BJ)": 204.8, "CCSD(T)": 198.1, "ωB97M-V in C-PCM": 198.0}, "energy_without_thermal_terms_by_ωB97M-V_kJ_per_mol": 134.6, "centre": "B2", "centre's_charge": 1.12, "centre's_neighbours": [{"atoms": "B2–F5", "group": "F, which leaves", "length_ang": 2.322, "bond_order": 0.17, "charge": -0.78, "hydrogen_bonds_accepted": 1}, {"atoms": "B2–F1", "group": "F", "length_ang": 1.341, "bond_order": 0.82, "charge": -0.46, "hydrogen_bonds_accepted": 0, "angle_from_the_leaving_atom": 87}, {"atoms": "B2–F3", "group": "F", "length_ang": 1.343, "bond_order": 0.83, "charge": -0.46, "hydrogen_bonds_accepted": 0, "angle_from_the_leaving_atom": 90}, {"atoms": "B2–F4", "group": "F", "length_ang": 1.342, "bond_order": 0.82, "charge": -0.46, "hydrogen_bonds_accepted": 0, "angle_from_the_leaving_atom": 88}, {"atoms": "B2–O6", "group": "OH₂", "length_ang": 2.222, "bond_order": 0.21, "charge": -0.8, "hydrogen_bonds_accepted": 0, "angle_from_the_leaving_atom": 176}], "other_changing_bonds": [{"atoms": "O6–H16", "length_ang": 1.045, "bond_order": 0.63}, {"atoms": "O9–H16", "length_ang": 1.499, "bond_order": 0.23}]}, {"point": "the products' complex", "molecules": "BHOF₃⁻ + F⁻ + 3 H₂O", "free_energy_at_25_C_kJ_per_mol": {"ωB97M-V": -10.8, "PBE0-D3(BJ)": -4.6, "r²SCAN-D4": -9.6, "LC-ωPBE-D3(BJ)": -5.6, "CCSD(T)": -7.2, "ωB97M-V in C-PCM": -1.1}, "energy_without_thermal_terms_by_ωB97M-V_kJ_per_mol": -73.6, "centre": "B2", "centre's_charge": 1.05, "centre's_neighbours": [{"atoms": "B2–F5", "group": "F, which leaves", "length_ang": 3.547, "bond_order": 0, "charge": -0.68, "hydrogen_bonds_accepted": 4}, {"atoms": "B2–F1", "group": "F", "length_ang": 1.445, "bond_order": 0.67, "charge": -0.53, "hydrogen_bonds_accepted": 1}, {"atoms": "B2–F3", "group": "F", "length_ang": 1.445, "bond_order": 0.67, "charge": -0.53, "hydrogen_bonds_accepted": 1}, {"atoms": "B2–F4", "group": "F", "length_ang": 1.418, "bond_order": 0.71, "charge": -0.53, "hydrogen_bonds_accepted": 0}, {"atoms": "B2–O6", "group": "OH", "length_ang": 1.417, "bond_order": 0.88, "charge": -0.85, "hydrogen_bonds_accepted": 0}]}], "barrier": {"at_25_C_kJ_per_mol": {"ωB97M-V": 189.2, "PBE0-D3(BJ)": 199.0, "r²SCAN-D4": 182.4, "LC-ωPBE-D3(BJ)": 204.8, "CCSD(T)": 198.1, "ωB97M-V in C-PCM": 198.0}, "range_over_the_methods_kJ_per_mol": 22.4, "that_range_as_percent_of_ωB97M-V's_barrier": 12, "by_ωB97M-V_it_runs": "from the separate reactants to saddle 1", "its_parts_by_ωB97M-V_kJ_per_mol": {"energy_in_a_vacuum": 468.1, "the_continuum": -333.5, "zero_point_energy": 3.9, "thermal_enthalpy": 0.3, "minus_T_times_entropy": 50.5}, "the_same_rise_by_the_structures'_B3LYP-D4_kJ_per_mol": 191.6}, "rates": [{"celsius": 25, "barrier_by_ωB97M-V_kJ_per_mol": 189.2, "log10_of_the_rate_per_second_with_1_mol_per_L_of_etchant": {"ωB97M-V": -20.4, "PBE0-D3(BJ)": -22.1, "r²SCAN-D4": -19.2, "LC-ωPBE-D3(BJ)": -23.1, "CCSD(T)": -21.9, "ωB97M-V in C-PCM": -21.9}, "log10_of_the_dilute_rate_constant_from_the_separate_reactants_by_ωB97M-V_L_per_mol_s": -20.4}, {"celsius": 80, "barrier_by_ωB97M-V_kJ_per_mol": 198.5, "log10_of_the_rate_per_second_with_1_mol_per_L_of_etchant": {"ωB97M-V": -16.5, "PBE0-D3(BJ)": -17.9, "r²SCAN-D4": -15.5, "LC-ωPBE-D3(BJ)": -18.8, "CCSD(T)": -17.8, "ωB97M-V in C-PCM": -17.8}}], "net_reaction": {"about": "That bond's reaction with the neutral reagent, between separate molecules in the continuum with no explicit water, each at 1 mol/L but for water, which is pure. Against eight measured equilibria, ωB97M-V's net reactions are 28 kJ/mol (109%) too favourable for the four in which HF replaces a borate's OH, and 6 (47%) off on average for the rest. Against the NBS tables (Wagman et al., J. Phys. Chem. Ref. Data 11, Suppl. 2, 1982), ωB97M-V in SMD hydrates a lone HF 14 kJ/mol (43%) too weakly, and a water 4 kJ/mol (16%) too strongly, which by itself makes the side with HF too high.", "smiles": "F[B-](F)(F)F + O >> F + O[B-](F)(F)F", "free_energy_at_25_C_kJ_per_mol": {"ωB97M-V": 49.3, "PBE0-D3(BJ)": 49.4, "r²SCAN-D4": 52.0, "LC-ωPBE-D3(BJ)": 48.9, "CCSD(T)": 50.0, "ωB97M-V in C-PCM": 50.6}, "energy_without_thermal_terms_by_ωB97M-V_kJ_per_mol": 57.1}, "other_saddles_or_held_points": {"about": "These are the structures' own B3LYP-D4 energies, with no thermal terms, above the reactants' complex. None is on the paths above.", "list": [{"between": ["the reactants' complex", "an intermediate with the bond broken and nothing in its place"], "is_a_saddle": false, "energy_kJ_per_mol": 164.0, "changing_bonds_ang": ["B–F 3.41"]}]}, "starts_in_the_search": 8551, "doubts": ["With a charge of -2, the continuum's errors are likely to be much larger than usual."], "series": ["B⁻–F, with OH or F on the centre, in which what changes is the number of F groups on the centre", "[BF₃–F]⁻ with each etchant"], "structures_ang": {"the separate cluster": ["F -1.068 -0.885 -0.259", "B 0.000 0.000 0.000", "F 0.230 0.066 1.390", "F 1.164 -0.465 -0.647", "F -0.326 1.285 -0.484"], "the reactants' complex": ["F -0.499 0.189 2.171", "B -1.414 1.048 1.522", "F -0.701 2.059 0.840", "F -2.270 1.629 2.468", "F -2.174 0.304 0.591", "O -1.067 -1.980 -0.827", "O 2.060 -0.633 1.037", "O 1.276 -0.978 -1.442", "O 0.541 1.519 -1.763", "H -1.458 -1.243 -0.328", "H 1.812 -0.794 0.069", "H 1.230 -0.338 1.447", "H 1.845 -1.413 -2.093", "H -0.155 -1.636 -1.101", "H 0.124 1.709 -0.906", "H 0.849 0.558 -1.685"], "saddle 1": ["F 0.147 -1.226 0.938", "B 1.318 -0.601 0.750", "F 2.367 -0.908 1.530", "F 1.489 0.258 -0.267", "F 1.881 -2.316 -0.710", "O 0.618 1.024 2.093", "O -0.096 -1.896 -2.276", "O -1.557 0.408 -1.457", "O -1.522 1.580 0.841", "H 1.213 1.786 2.037", "H -0.569 -1.111 -1.929", "H 0.679 -2.049 -1.648", "H -2.491 0.313 -1.695", "H -1.557 0.889 -0.545", "H -1.665 2.532 0.744", "H -0.254 1.315 1.596"], "the products' complex": ["F 0.013 -0.381 -2.507", "B -0.647 0.748 -1.892", "F -1.964 0.276 -1.530", "F -0.812 1.740 -2.892", "F 0.500 -0.413 1.257", "O 0.073 1.282 -0.794", "O 1.264 -2.107 -0.616", "O 1.766 1.084 2.968", "O -2.084 -0.907 1.059", "H 0.217 0.642 -0.060", "H 1.021 -1.520 0.144", "H 0.885 -1.633 -1.379", "H 1.281 0.522 2.305", "H 1.822 1.958 2.555", "H -2.216 -0.540 0.167", "H -1.118 -0.752 1.215"]}, "run_times": ["search by a learned potential (OrbMol-v2) plus a model of solvation, 2 runs (11 to 16 atoms): 298 to 914 s each on 16 vCPUs (AMD EPYC, Intel Xeon).", "convergence of saddles, with the descents to their ends, by B3LYP-D4 in C-PCM water, in PySCF, 3 runs (16 atoms): 474 to 921 s each on 4 vCPUs (AMD EPYC).", "relaxation of the lowest candidates by B3LYP-D4 in C-PCM water, in PySCF, 7 runs (2 to 16 atoms): 12 to 501 s each on 4 vCPUs (AMD EPYC).", "vibrations by B3LYP-D4 in C-PCM water, in PySCF, 3 runs (16 atoms): 139 to 190 s each on 16 vCPUs (AMD EPYC).", "search by a learned potential (OrbMol-v2) plus a model of solvation, 4 runs (2 to 6 atoms): 10 to 22 s each on 4 vCPUs (AMD EPYC).", "vibrations by B3LYP-D4 in C-PCM water, in PySCF, 5 runs (2 to 11 atoms): 7 to 101 s each on 4 vCPUs (AMD EPYC).", "def2-TZVPD single points in PySCF, in four functionals in SMD water, and in ωB97M-V also in C-PCM and a vacuum, 8 runs (2 to 16 atoms): 11 to 372 s each on 4 vCPUs (AMD EPYC, Intel Xeon)."]}